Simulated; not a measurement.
{"material": "amorphous SiO₂/largely crystalline HfO₂ with an oxide layer of 50% Be and 50% V", "family": "dipole layers between amorphous silica and largely crystalline hafnia", "design": {"dopant": "V", "codopant": "Be", "share": 50}, "added_cations_1e14_per_cm2": {"Be": 3.63, "V": 3.63}, "method": "Learned potentials made this structure. NEP89 quenched the two films, and PET-MAD relaxed them, and then, with every mass set to 25 u, melted the middle of the stack at 5000 K, held it at 3200 K for 4.5 ps, cooled it to 1400 K in 9 ps and then to 100 K, and relaxed it. r²SCAN at 500 eV (PAW, Γ point, dipole correction) then relaxed it for up to 12 steps, towards 0.12 eV/Å. Atoms tagged 0 stayed where the potentials put them, and those tagged 2 moved as one body. The undoped stacks' and crystalline oxides' values were calculated beforehand in the DFT code, with the same PAW files. A threshold shift is the vacuum step of a blank, which is the same stack with a layer of HfO₂, less this stack's.", "check_against_measurements": "This method missed its check: for six elements, differences between mean shifts were 0.32 V off, where 0.25 was allowed and predicting no change gives 0.44. That supports a large change's direction, and not its size. The other quantities are unchecked. No measured shift was compared for Be. No measured shift was compared for V.", "limits": "There is no silicon channel, gate metal or fixed charge, and the layer was put at the interface by hand. The potentials have no explicit long-range electrostatics. PET-MAD's energies favour large dipoles more than r²SCAN's do, so it probably exaggerates differences between layers. The slab's free faces can set its gap. The melt's height is fixed by an assumed volume for each oxide, which the added thickness mostly repeats.", "note": "This is one small glass. Its step scatters from glass to glass by 0.6 to 1.2 V, depending on the layer, so only the mean of many is a prediction. A state's shares are as the DFT code divides it among the atoms, and another division would give other shares.", "zero_of_the_shifts": "The blank only adds HfO₂ to HfO₂, which should shift nothing, yet its vacuum step lies 0.26 ± 0.05 V from that of the stack with no layer, for an unknown cause. So the zero of these shifts is unsure by about that much, and those from the blank were mostly more negative than the measured ones.", "threshold_shift_of_all_cells_V": {"mean": 0.004, "standard_error": 0.084, "cells": 123, "mean_from_the_stack_with_no_layer": 0.261}, "r2SCAN": {"vacuum_step_hafnia_less_silica_eV": -1.71, "slab_gap_eV": 2.108, "highest_filled_state_shares": {"O": 0.94, "Si": 0.0, "Hf": 0.03, "Be": 0.02, "V": 0.01}, "lowest_empty_state_shares": {"O": 0.22, "Si": 0.0, "Hf": 0.03, "Be": 0.0, "V": 0.75}, "threshold_shift_V": 0.066, "largest_force_left_eV_per_angstrom": 0.089, "dopants": {"Be": {"effective_coordination_number": 3.14, "oxygen_bond_angstrom": 1.559, "share_of_its_oxygens_on_Si": 0.38, "share_of_its_oxygens_on_Hf": 0.54}, "V": {"effective_coordination_number": 3.72, "oxygen_bond_angstrom": 1.722, "share_of_its_oxygens_on_Si": 0.24, "share_of_its_oxygens_on_Hf": 0.53}}, "Si_O_Si_bridges": 44, "oxygens_on_one_Si": 8, "O_O_bonds": 0}, "structure_from_the_learned_potentials": {"cell_angstrom": [10.5, 10.5, 29.0], "elements": "O Si Si O O Si Si O O Si O O Si O O O O O Si O O O O O O O O O Si O O Si O O O Si Si O O O Si O O O Si O O Si O O Si Si Si O Si O O O O Si O O Si Si Si O Si Si O O O O O O Hf O Hf Hf O O O O Hf Hf O Hf O O O O O O Hf Hf O O Hf Hf O O Hf O O Hf Hf O O O O Hf Hf O O Hf O O Hf O O O O O Hf O O Hf O Hf O Hf O O O O Hf O O O Hf O O O O Hf O O Be O O O O Be O O O V Be O V O O V V Be O O", "tags": "0111010000010110100011110101010100000000111101111010001110010101110110011122112221212211122212112211221222211112112111221212121112222212112211211111111111111111111111", "positions_angstrom": [[0.079, 10.281, 7.811], [8.529, 4.215, 12.732], [7.051, 5.765, 10.771], [1.181, 3.407, 9.937], [1.404, 2.57, 7.607], [6.554, 3.053, 9.291], [5.028, 10.358, 7.175], [2.867, 2.865, 5.497], [10.083, 4.404, 7.831], [9.795, 4.608, 6.219], [2.537, 8.238, 8.579], [9.436, 3.23, 11.766], [1.362, 2.436, 5.986], [8.871, 8.422, 11.811], [4.32, 0.289, 11.041], [9.0, 10.304, 5.652], [7.433, 7.11, 9.971], [5.268, 10.115, 8.754], [1.043, 3.939, 8.407], [8.203, 4.44, 5.868], [8.726, 9.157, 9.299], [5.704, 6.085, 11.625], [8.677, 0.913, 12.524], [1.259, 6.348, 10.171], [4.459, 1.349, 6.872], [0.095, 9.356, 13.466], [0.972, 0.906, 5.595], [4.515, 8.151, 10.426], [0.024, 10.211, 6.174], [1.483, 4.572, 12.199], [4.045, 9.175, 6.642], [2.538, 1.548, 13.058], [6.815, 3.069, 7.651], [0.403, 8.743, 5.652], [2.076, 5.134, 8.012], [9.358, 0.05, 8.863], [3.682, 5.298, 8.234], [0.218, 3.483, 5.459], [10.279, 6.094, 5.769], [7.656, 1.917, 5.532], [4.35, 6.638, 10.949], [2.959, 3.731, 16.437], [8.24, 5.511, 11.826], [1.057, 1.853, 12.345], [0.621, 7.326, 6.392], [3.975, 5.542, 9.799], [3.177, 2.506, 11.727], [5.138, 9.656, 10.299], [6.653, 9.496, 10.916], [2.228, 7.192, 6.182], [10.462, 8.421, 12.058], [4.264, 2.882, 6.343], [7.805, 0.562, 6.397], [8.265, 0.832, 7.942], [8.849, 1.831, 11.147], [5.121, 2.569, 9.768], [6.864, 4.598, 9.705], [6.435, 10.212, 6.393], [4.238, 3.925, 7.6], [1.63, 6.116, 11.745], [4.31, 6.599, 7.48], [10.284, 6.586, 15.627], [3.308, 7.849, 7.191], [1.595, 3.141, 11.455], [1.138, 7.741, 9.296], [0.668, 8.739, 10.571], [7.058, 3.302, 6.08], [7.888, 8.549, 10.519], [3.143, 6.594, 12.03], [5.545, 3.432, 5.464], [0.199, 7.421, 7.977], [9.802, 0.951, 10.15], [10.115, 7.316, 19.826], [7.092, 4.008, 19.028], [4.218, 3.791, 22.015], [0.337, 3.793, 23.49], [0.389, 9.148, 19.277], [6.423, 0.195, 16.41], [5.634, 5.546, 21.533], [3.104, 5.54, 21.727], [2.778, 0.289, 23.538], [1.643, 0.316, 19.631], [6.882, 2.04, 23.116], [3.264, 0.124, 18.339], [8.356, 5.541, 21.728], [6.883, 9.039, 23.116], [2.951, 0.079, 13.505], [4.463, 0.397, 19.927], [7.583, 2.158, 10.221], [8.028, 7.289, 23.54], [5.587, 3.794, 23.488], [5.631, 2.043, 21.53], [5.915, 5.709, 19.464], [1.633, 9.038, 23.117], [5.186, 9.964, 15.153], [9.722, 5.06, 17.761], [1.633, 5.539, 23.118], [4.22, 7.291, 22.017], [4.755, 9.081, 17.858], [2.156, 0.225, 16.427], [1.633, 2.04, 23.116], [0.337, 0.293, 23.489], [10.369, 2.372, 17.647], [9.47, 3.79, 22.016], [9.469, 7.292, 22.016], [0.336, 7.295, 23.492], [0.382, 2.044, 21.532], [0.567, 4.016, 15.64], [1.681, 3.875, 19.733], [3.483, 7.384, 17.845], [6.109, 8.993, 19.415], [3.105, 9.04, 21.728], [2.582, 7.866, 16.117], [0.705, 2.088, 19.462], [8.028, 0.289, 23.538], [2.071, 5.934, 18.389], [1.416, 2.231, 16.266], [7.87, 1.797, 18.275], [2.778, 7.287, 23.54], [3.104, 2.042, 21.727], [7.002, 0.289, 20.038], [8.355, 9.041, 21.728], [6.01, 1.946, 19.421], [2.779, 3.79, 23.541], [0.003, 1.08, 14.95], [9.469, 0.291, 22.015], [7.427, 9.73, 17.905], [0.334, 5.462, 19.385], [9.617, 0.256, 19.713], [4.218, 0.291, 22.015], [5.586, 0.295, 23.489], [0.384, 5.545, 21.533], [8.355, 2.042, 21.726], [5.586, 7.294, 23.491], [3.181, 4.151, 18.372], [0.383, 9.044, 21.532], [2.577, 2.493, 14.393], [4.521, 7.294, 19.868], [6.884, 5.539, 23.117], [5.634, 9.044, 21.533], [4.595, 3.686, 19.786], [9.644, 3.707, 19.858], [8.029, 3.789, 23.54], [1.184, 9.11, 15.73], [5.174, 1.28, 17.679], [0.067, 9.089, 17.281], [4.345, 1.781, 10.77], [8.175, 3.882, 16.529], [0.606, 7.036, 12.598], [7.139, 3.374, 12.917], [9.058, 4.677, 14.153], [4.436, 0.104, 14.016], [4.949, 3.854, 14.62], [2.446, 2.108, 18.151], [6.818, 1.93, 15.395], [6.037, 2.669, 14.092], [3.537, 3.535, 15.061], [8.241, 10.196, 14.981], [9.778, 5.057, 15.787], [7.078, 7.25, 19.34], [5.124, 1.44, 13.407], [8.546, 3.474, 18.08], [9.416, 0.228, 13.975], [8.183, 0.314, 18.944], [2.335, 8.734, 18.753], [4.654, 5.624, 17.872]]}, "structure_after_r2SCAN": {"cell_angstrom": [10.5, 10.5, 29.0], "elements": "O Si Si O O Si Si O O Si O O Si O O O O O Si O O O O O O O O O Si O O Si O O O Si Si O O O Si O O O Si O O Si O O Si Si Si O Si O O O O Si O O Si Si Si O Si Si O O O O O O Hf O Hf Hf O O O O Hf Hf O Hf O O O O O O Hf Hf O O Hf Hf O O Hf O O Hf Hf O O O O Hf Hf O O Hf O O Hf O O O O O Hf O O Hf O Hf O Hf O O O O Hf O O O Hf O O O O Hf O O Be O O O O Be O O O V Be O V O O V V Be O O", "tags": "0111010000010110100011110101010100000000111101111010001110010101110110011122112221212211122212112211221222211112112111221212121112222212112211211111111111111111111111", "positions_angstrom": [[0.079, 10.281, 7.811], [8.57, 4.349, 12.563], [6.994, 5.83, 10.634], [1.097, 3.433, 9.924], [1.404, 2.57, 7.607], [6.542, 3.122, 9.258], [5.028, 10.358, 7.175], [2.867, 2.865, 5.497], [10.083, 4.404, 7.831], [9.795, 4.608, 6.219], [2.537, 8.238, 8.579], [9.549, 3.281, 11.762], [1.362, 2.436, 5.986], [8.831, 8.42, 11.782], [4.219, 0.28, 10.975], [9.0, 10.304, 5.652], [7.294, 7.222, 9.89], [5.268, 10.115, 8.754], [1.043, 3.939, 8.407], [8.203, 4.44, 5.868], [8.7, 9.185, 9.313], [5.714, 6.092, 11.608], [8.616, 0.974, 12.411], [1.28, 6.356, 10.158], [4.459, 1.349, 6.872], [0.134, 9.43, 13.31], [0.972, 0.906, 5.595], [4.492, 8.152, 10.444], [0.024, 10.211, 6.174], [1.487, 4.577, 12.183], [4.045, 9.175, 6.642], [2.575, 1.52, 12.876], [6.815, 3.069, 7.651], [0.403, 8.743, 5.652], [2.076, 5.134, 8.012], [9.358, 0.05, 8.863], [3.682, 5.298, 8.234], [0.218, 3.483, 5.459], [10.279, 6.094, 5.769], [7.656, 1.917, 5.532], [4.336, 6.638, 10.964], [2.914, 3.955, 16.092], [8.304, 5.519, 11.5], [1.055, 1.815, 12.257], [0.621, 7.326, 6.392], [3.944, 5.554, 9.806], [3.133, 2.522, 11.57], [5.096, 9.657, 10.289], [6.605, 9.563, 10.939], [2.228, 7.192, 6.182], [10.432, 8.423, 11.979], [4.264, 2.882, 6.343], [7.805, 0.562, 6.397], [8.265, 0.832, 7.942], [8.895, 1.927, 11.087], [5.163, 2.539, 9.759], [6.694, 4.713, 9.546], [6.435, 10.212, 6.393], [4.238, 3.925, 7.6], [1.626, 6.122, 11.734], [4.31, 6.599, 7.48], [10.617, 6.747, 15.288], [3.308, 7.849, 7.191], [1.537, 3.155, 11.421], [1.142, 7.736, 9.278], [0.64, 8.752, 10.511], [7.058, 3.302, 6.08], [7.821, 8.602, 10.513], [3.136, 6.597, 12.052], [5.545, 3.432, 5.464], [0.199, 7.421, 7.977], [9.811, 0.994, 10.111], [10.21, 7.448, 19.443], [7.18, 4.124, 18.644], [4.311, 3.918, 21.627], [0.429, 3.921, 23.102], [0.492, 9.277, 18.885], [6.41, 0.155, 16.114], [5.726, 5.673, 21.144], [3.196, 5.668, 21.339], [2.871, 0.417, 23.15], [1.715, 0.455, 19.242], [6.974, 2.167, 22.728], [3.341, 0.272, 17.964], [8.448, 5.668, 21.34], [6.975, 9.167, 22.728], [2.945, 0.046, 13.354], [4.541, 0.527, 19.551], [7.674, 2.369, 10.169], [8.12, 7.417, 23.151], [5.68, 3.921, 23.1], [5.724, 2.171, 21.142], [6.026, 5.805, 19.081], [1.726, 9.166, 22.729], [5.29, 9.935, 14.749], [9.795, 5.217, 17.352], [1.725, 5.667, 22.73], [4.312, 7.418, 21.629], [4.903, 9.238, 17.447], [2.207, 0.36, 16.103], [1.725, 2.167, 22.728], [0.429, 0.421, 23.101], [10.409, 2.53, 17.308], [9.562, 3.918, 21.628], [9.561, 7.42, 21.628], [0.429, 7.423, 23.104], [0.474, 2.172, 21.144], [0.562, 4.08, 15.187], [1.76, 4.025, 19.36], [3.602, 7.523, 17.482], [6.216, 9.096, 19.064], [3.198, 9.167, 21.34], [2.757, 7.999, 15.742], [0.79, 2.235, 19.105], [8.121, 0.417, 23.15], [2.166, 6.104, 18.048], [1.458, 2.348, 15.95], [7.936, 1.892, 17.901], [2.87, 7.415, 23.152], [3.197, 2.17, 21.338], [7.08, 0.417, 19.679], [8.447, 9.169, 21.34], [6.091, 2.068, 19.035], [2.871, 3.917, 23.153], [-0.022, 1.173, 14.756], [9.561, 0.419, 21.626], [7.539, 9.803, 17.587], [0.415, 5.607, 18.999], [9.697, 0.373, 19.332], [4.31, 0.419, 21.627], [5.679, 0.422, 23.1], [0.476, 5.673, 21.145], [8.447, 2.169, 21.338], [5.678, 7.421, 23.103], [3.258, 4.314, 18.012], [0.476, 9.171, 21.144], [2.664, 2.508, 14.171], [4.632, 7.439, 19.473], [6.976, 5.667, 22.729], [5.726, 9.171, 21.145], [4.683, 3.816, 19.41], [9.732, 3.85, 19.478], [8.121, 3.917, 23.152], [1.323, 9.192, 15.357], [5.22, 1.398, 17.305], [0.19, 9.18, 16.905], [4.322, 1.777, 10.706], [8.241, 3.931, 16.152], [0.575, 7.051, 12.539], [7.198, 3.488, 12.755], [9.028, 5.052, 13.904], [4.49, 0.105, 13.69], [4.997, 3.904, 14.407], [2.523, 2.259, 17.792], [6.816, 1.915, 15.1], [6.052, 2.714, 13.842], [3.557, 3.637, 14.775], [8.263, 10.188, 14.807], [9.944, 5.278, 15.456], [7.184, 7.347, 18.987], [5.096, 1.518, 13.119], [8.633, 3.543, 17.675], [9.413, 0.282, 13.82], [8.258, 0.425, 18.588], [2.457, 8.875, 18.392], [4.748, 5.751, 17.5]]}, "run_times": ["melt and quench of 2 cells with the learned potential PET-MAD, 64 runs (166 atoms): 1,975 to 5,824 s each on 4 vCPUs (AMD EPYC, Intel Xeon).", "r²SCAN relaxation, 127 runs (166 atoms): 112 to 1,187 s each on 16 vCPUs (AMD EPYC, Intel Xeon).", "HSE06 single point, 4 runs (166 atoms): 580 to 856 s each on 16 vCPUs (AMD EPYC, Intel Xeon)."]}